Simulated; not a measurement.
{"formula": "YMnTe3", "space_group": "P2_1/m", "property": "Bader charges", "method": {"name": "r²SCAN+rVV10, with Bader's analysis of the density", "program": "our DFT code", "known_error": "In our tests on over 100 crystals, our DFT code's and VASP's mean charges of an element differed by 0.01 e in the median, and by about 0.3 e at most, in perchlorates, where our DFT code's match a calculation with all the electrons."}, "notes": ["Sites are numbered by element in the order of the structure's list, and are given only where an element's atoms differ by 0.05 e or more.", "A Bader charge is not an oxidation state: in a salt it's usually smaller, and in an alloy it also counts how the atoms share the space.", "Our own script averages the atoms' charges, and gives any maximum of the density on a bond between two like atoms of a non-metal or metalloid to those atoms.", "Electrons between the atoms, as in an electride, count as an atom's unless the density has a maximum there.", "The values leave out spin–orbit coupling.", "The remaining notes are on the crystal's structure and ground state.", "r²SCAN+rVV10 can give a metal moments that are too large, or that the real one lacks, and can choose the wrong order."], "structure": {"cell": {"a": 7.858, "b": 4.198, "c": 8.562, "beta": 94.03}, "sites": [["Y", "2e", 0.1231, 0.25, 0.2852], ["Mn", "2e", 0.6466, 0.25, 0.1626], ["Te", "2e", 0.1214, 0.25, 0.9012], ["Te", "2e", 0.5982, 0.25, 0.8352], ["Te", "2e", 0.7764, 0.25, 0.4635]], "relaxed_in": "r²SCAN+rVV10", "starting_structure": "a calculated one from the Alexandria database"}, "values": {"mean_charges_e": {"Y": 1.81, "Mn": 0.96, "Te": -0.92}, "charges_of_unlike_sites_e": {"Te1": -0.84, "Te2": -0.89, "Te3": -1.04}, "mean_basin_volumes_Å3": {"Y": 16.4, "Mn": 13.4, "Te": 37.0}}, "ground_state": {"method": "r²SCAN+rVV10", "program": "our DFT code", "energy_above_hull_meV_per_atom": 76, "magnetic_order": "ferromagnetic"}, "repeats": [{"of": "Bader's analysis", "report": ["The program critic2 divided VASP's r²SCAN+rVV10 density of our DFT code's structure among the atoms by Bader's method.", "Bader charges, in e, as each element's mean: Y +1.80, Mn +0.94 and Te −0.91.", "Where an element's atoms differ, their charges by site are: Te1 −0.83, Te2 −0.88 and Te3 −1.03."]}], "run_times": {"this_property": ["Our DFT code, r²SCAN+rVV10 single point with Bader charges (10 atoms, 320 k-points, spin-polarised): 52 s on 16 vCPUs (AMD EPYC)."]}}